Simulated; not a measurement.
{"formula": "Li2Pd(OH)6", "space_group": "P-3", "property": "orbital make-up of the electronic states", "method": {"name": "r²SCAN+rVV10, with Löwdin's projections of the states", "program": "our DFT code", "known_error": "In our tests on 61 crystals, our DFT code and VASP agreed within 0.05 eV on a centre and 1 point on a share nine times in ten, but another choice of orbitals often changes a share by 10 to 60% of itself, and typically moves a centre by 0.1 eV, or by 0.3 for an early metal's d and 0.7 for a metal's p."}, "notes": ["Our DFT code projects the states on free atoms' orbitals, made orthogonal by Löwdin's method, and our own script averages over energy, so counts and shares are approximate.", "A shell's centre is the mean energy of the middle 80% of its filled states, over all its element's atoms, and its marks are the means around their 10% and 90% points. Its count includes its share of the bonds, so a formally empty shell has one too.", "What a shell has below the lowest energy that is counted, as in the 2s bands of N, O and F, is left out, so its count can be short.", "Energies are from the valence-band top, and states are counted down to −12 eV. A shell may have gaps between its marks, so its centre is a mean and needn't be a level. Weight in a distant band can pull a mark far out, and the centre too.", "The shares of the highest filled and the lowest empty state are means over any states that are degenerate with them. Those within 0.3 eV can differ, since a flatter band nearby can outweigh that state.", "The rest of the states lies in shells that aren't named, such as most elements' outer s, or in no orbital, as between the atoms. Most metals' empty p shells aren't projected on, so their neighbours' counts and shares take in part of that weight.", "The remaining notes are on the crystal's structure and ground state.", "In our tests on compounds of Rh, Ir, Pd, Pt or Au with oxygen or a halogen, the gap in r²SCAN+rVV10 was typically 30 to 50% narrower than HSE06's, which may itself be too wide."], "values": {"filled_shells": {"Pd 4d": {"electrons_per_atom": 7.9, "centre_eV": -3.32, "lower_mark_eV": -6.6, "upper_mark_eV": -0.4}, "O 2p": {"electrons_per_atom": 5.0, "centre_eV": -3.12, "lower_mark_eV": -6.5, "upper_mark_eV": -0.6}, "H 1s": {"electrons_per_atom": 0.3, "centre_eV": -5.83, "lower_mark_eV": -7.0, "upper_mark_eV": -2.7}}, "shares_within_0.3_eV_of_the_valence_band_top_percent": {"O 2p": 70, "Pd 4d": 28, "the rest": 2}, "shares_within_0.3_eV_of_the_conduction_band_bottom_percent": {"O 2p": 47, "Pd 4d": 44, "H 1s": 1, "the rest": 7}, "shares_of_the_highest_filled_state_percent": {"O 2p": 73, "Pd 4d": 26, "the rest": 1}, "shares_of_the_lowest_empty_state_percent": {"O 2p": 45, "Pd 4d": 45, "H 1s": 1, "the rest": 8}}, "structure": {"cell": {"a": 5.277, "c": 4.47}, "sites": [["Li", "2d", "1/3", "2/3", 0.0444], ["Pd", "1a", 0, 0, 0], ["O", "6g", 0.0088, 0.3228, 0.7585], ["H", "6g", 0.1433, 0.3607, 0.5924]], "relaxed_in": "r²SCAN+rVV10", "starting_structure": "a calculated one, made by putting other elements into a structure from the Materials Project or the Crystallography Open Database and relaxing it with the learned potential PET-OMat"}, "ground_state": {"method": "r²SCAN+rVV10", "program": "our DFT code", "energy_above_hull_meV_per_atom": 0, "magnetic_order": "none"}, "run_times": {"this_property": ["Our DFT code, r²SCAN+rVV10 single point with density of states (15 atoms, 6×6×6 k-mesh, 1,872-point k-mesh for the density of states): 8 s on 16 vCPUs (Intel Xeon)."]}}